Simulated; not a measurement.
{"formula": "MgV2O6", "space_group": "C2/m", "property": "vacancy", "of": {"defect": "Mg vacancy", "charge": 0}, "method": {"name": "r²SCAN supercell, relaxed in a fixed cell", "program": "dft", "known_error": "In 25 pure metals the vacancy's energy was 0.3 eV from the measured one on average and up to 1.1 eV off, and five vacancies other than O's in compounds with a gap were 0.2 to 1.1 eV too low; no alloy or metallic compound was checked, and of magnetic compounds only two oxides, whose O vacancies were 0.3 and 0.9 eV too high."}, "notes": ["It is in a supercell of 108 atoms that repeats every 10.3 Å.", "In the compound the chemical potential of Mg is at most its element's, and wherever it is lower, the vacancy costs less by as much.", "Only the neutral defect was calculated, though in a crystal with a gap a charged one may cost less.", "The remaining notes are on the crystal's structure and ground state.", "A real form can lie above another if it is made at high pressure or temperature. DFT can also misrank two forms, as r²SCAN puts rutile above anatase, and hcp Co above bcc.", "In our tests on thirteen oxides of pentavalent V, the gap in r²SCAN was from 13% narrower than the measured one to 30% wider, and more often wider."], "caution": "Some of these results are doubtful; see the notes after them.", "values": {"formation_energy_with_its_atom_put_in_its_element_eV": 9.54, "element_as": "hcp Mg (space group P6_3/mmc)", "change_of_net_moment_muB": 0.0}, "structure": {"cell": {"a": 9.327, "b": 3.439, "c": 6.784, "beta": 111.58}, "sites": [["Mg", "2a", 0, 0, 0], ["V", "4i", 0.1952, 0, 0.6596], ["O", "4i", 0.0416, 0, 0.7267], ["O", "4i", 0.3085, 0, 0.4364], ["O", "4i", 0.3488, 0, 0.8853]], "relaxed_in": "r²SCAN", "starting_structure": "a measured one from the Crystallography Open Database"}, "ground_state": {"method": "r²SCAN", "program": "dft", "energy_above_hull_meV_per_atom": 13, "magnetic_order": "none"}, "notes_on_the_results": {"notes": ["With no atom moved, it would take 11.12 eV in a run without spin, and perhaps far less with spin.", "Relaxing moves the nearest atoms: 6 O by between 0.59 Å inwards and 0.41 Å outwards. That counts only the distance from the site, and the whole move is up to 1.64 Å. The distances that shorten by 0.4 Å or more, to under 3.6 Å, are 1 O–V from 2.74 to 2.15 Å, 1 O–O from 2.99 to 1.41 Å, 1 O–V from 3.69 to 2.86 Å, 1 O–V from 4.34 to 2.96 Å, 1 Mg–O from 3.99 to 3.01 Å, 1 O–O from 4.53 to 2.98 Å and 5 more, which may include new bonds. Further out, 1 V and 1 O move by 0.8 to 1.0 Å.", "The crystal's gap in r²SCAN is 3.00 eV, and the vacancy leaves 2.0 empty states in it, about 2.4 eV above the valence band. Further empty levels lie down to about 0.3 eV under the conduction band, and its filled levels lie up to about 0.3 eV above the valence band.", "A learned potential (PET-OMat) gave DFT its first guess, and found no other low minimum by pushing the atoms around this vacancy. Four further starting structures for DFT had a new bond between two of the vacancy's anions. One of those gave the lowest form. Also relaxed: the same site from a starting structure with bonded anions, 0.38 eV higher (its largest move is O's 1.27 Å, its shortest new contact is O–O at 1.39 Å and its highest filled level lies about 0.4 eV above the valence band); the same site from its first guess, 0.53 eV higher (its largest move is O's 0.30 Å); the same site from a starting structure with bonded anions, 1.04 eV higher (its largest move is O's 0.70 Å and its shortest new contact is O–O at 1.43 Å).", "The remaining notes are on the crystal's structure and ground state.", "The crystal lies 13 meV per atom above another structure of this formula, one built by analogy with a form of NiV₂O₆, in space group C2/c."]}, "run_times": {"this_property": ["The learned potential PET-OMat, relaxations of a supercell with a vacancy (107 atoms, 1 defect position): 1.9 min on 16 vCPUs (Intel Xeon).", "r²SCAN relaxation in a fixed cell, 7 runs (6 k-points): from 36 s (107 atoms, 6 steps) to 2.7 min (107 atoms, spin-polarised, 17 steps) on 16 vCPUs (AMD EPYC), summing to 11 min.", "r²SCAN single point, 15 runs (107 atoms): from 19 s (6 k-points) to 77 s (6 k-points, spin-polarised) on 16 vCPUs (AMD EPYC), summing to 14 min.", "r²SCAN single point, 2 runs (9 atoms): 9 s (72 k-points) and 9 s (180 k-points) on 4 vCPUs (AMD EPYC).", "Together these used 7.3 vCPU-hours.", "Its runs, timed or not, include those on the perfect crystal, but not any shared ones behind its element's energy."]}}